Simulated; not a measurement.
{"formula": "Cu2ZnSiTe2Se2", "space_group": "C2", "property": "surface energy and band edges", "of": {"face": "(1 0 0)", "termination": "half a plane of Cu, with Te at 1.36 Å beneath it as cut"}, "method": {"name": "r²SCAN on a slab, with HSE06 for the band edges that are marked so", "program": "dft", "known_error": "In our tests on ten faces, ionisation energies were on average 0.4 eV off in HSE06 and 0.8 in r²SCAN, and up to 1.1 and 1.7 too low (MgO), and seven faces' affinities 0.3 and 0.4 eV off on average, and up to 0.9 and 1.2; the surface energy is untested."}, "notes": ["The cut leaves half of one plane on each side, and a face that ends in a whole plane can have very different values.", "The cut breaks 6.1 Cu–Se (2.41 Å) and 6.1 Cu–Te (2.55 Å) bonds per nm², for the two new faces together.", "The slab is bare and stoichiometric. A learned potential (PET-OMat) chose its cut and starting positions, from which r²SCAN relaxed it, with its middle held. A reconstruction may have been missed.", "The values leave out spin–orbit coupling.", "The remaining notes are on the crystal's structure and ground state.", "r²SCAN puts Cu's and Ag's filled d levels too high, so such a compound's gap is typically 0.6 to 1.1 eV too narrow, and can close."], "caution": "Some of these results are doubtful; see the notes after them.", "values": {"surface_energy_J_per_m2": 0.36, "ionisation_energy_eV": 4.55, "electron_affinity_eV": 3.83, "ionisation_energy_hse06_eV": 4.96, "electron_affinity_hse06_eV": 3.61, "gap_at_face_eV": 0.72, "tensile_surface_stress_averaged_over_directions_N_per_m": 0.0, "outer_atoms_move_out_from_slab_middle_A": {"Cu": -1.15}}, "structure": {"cell": {"a": 12.779, "b": 5.76, "c": 5.737, "beta": 115.88}, "sites": [["Cu", "4c", 0.2498, 0, 0.2779], ["Zn", "2a", 0, 0.4869, 0], ["Si", "2b", 0, 0.0264, 0.5], ["Te", "4c", 0.1314, 0.7658, 0.8697], ["Se", "4c", 0.1234, 0.2446, 0.3836]], "relaxed_in": "r²SCAN", "starting_structure": "a calculated one from the Open Quantum Materials Database", "slab": {"atoms": 32, "thickness_A": 23.0, "surface_cell": {"a": 5.74, "b": 5.76, "gamma": 90.0}}}, "ground_state": {"method": "r²SCAN", "program": "dft", "energy_above_hull_meV_per_atom": 37, "magnetic_order": "none"}, "notes_on_the_results": {"notes": ["Relaxing moves Cu atoms by up to 1.2 Å, so the values are of a face that has rearranged, and may no longer end as it was cut."]}, "run_times": {"this_property": ["The learned potential PET-OMat, first guess at the structure, which DFT may not use (8 atoms): 7 s on 4 vCPUs (Intel Xeon).", "The learned potential PET-OMat, screening and relaxations of candidate slabs, 3 runs (at most 128 atoms): from 50 s (1 face) to 6.0 min (15 faces) on 16 vCPUs (AMD EPYC), summing to 8.2 min.", "r²SCAN relaxation in a fixed cell (24 atoms, 16 k-points, cell with vacuum, 5 steps): 83 s on 4 vCPUs (Intel Xeon 6975P-C).", "r²SCAN relaxation in a fixed cell (32 atoms, 16 k-points, cell with vacuum, 4 steps): 5 s on one H100 GPU.", "r²SCAN single point, 3 runs: from 21 s (8 atoms, 150 k-points) to 90 s (24 atoms, 25 k-points, cell with vacuum) on 4 vCPUs (Intel Xeon), summing to 3.0 min.", "r²SCAN single point with band energies (32 atoms, 25 k-points, bands at 28 k-points, cell with vacuum): 5 s on one H100 GPU.", "r²SCAN single point with band energies (8 atoms, 5×5×5 k-mesh, bands at 1 k-point): 27 s on 4 vCPUs (Intel Xeon Platinum 8488C).", "HSE06 single point with band energies (8 atoms, 75 k-points, bands at 2 k-points): 37 s on 16 vCPUs (AMD EPYC).", "r²SCAN single point with band energies (8 atoms, 75 k-points, bands at 1 k-point): 14 s on 4 vCPUs (AMD EPYC).", "r²SCAN single point with band energies, 3 runs (64 atoms, cell with vacuum): from 2.5 min (12 k-points, bands at 17 k-points) to 2.7 min (15 k-points, bands at 18 k-points) on 16 vCPUs (AMD EPYC), summing to 7.9 min.", "r²SCAN single point, 2 runs: 28 s (24 atoms, 9 k-points, cell with vacuum) and 73 s (16 atoms, 84 k-points) on 4 vCPUs (AMD EPYC).", "r²SCAN single point, 17 runs: from 16 s (16 atoms, 105 k-points) to 5.0 min (64 atoms, 48 k-points, cell with vacuum) on 16 vCPUs (AMD EPYC), summing to 25 min.", "HSE06 single point, 4 runs (cell with vacuum): from 54 s (24 atoms, 9 k-points) to 4.5 min (48 atoms, 6 k-points) on 16 vCPUs (AMD EPYC), summing to 13 min.", "r²SCAN relaxation in a fixed cell, 6 runs (cell with vacuum): from 75 s (48 atoms, 8 k-points, 7 steps) to 4.0 min (48 atoms, 12 k-points, 13 steps) on 16 vCPUs (AMD EPYC), summing to 17 min.", "Together these used 20 vCPU-hours and 10 s of an H100.", "These runs were for 4 cuts of its faces together."]}}